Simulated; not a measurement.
{"formula": "HfMoAl6", "space_group": "P4/mmm", "property": "plasma frequency and Fermi velocity", "method": {"name": "r²SCAN", "program": "The DFT code and BoltzTraP2 26.3.1", "known_error": "In our tests on 28 metals, its plasma frequencies missed the measured ones by 13% in the median and were mostly too high, most of all in the magnets Fe and FeSn, at 1.7 and 2.6 times the measured."}, "notes": ["BoltzTraP2 interpolated the bands from 165 irreducible k-points. The sums over the Fermi surface are at 300 K, without spin–orbit coupling. The plasma frequency is Drude's, unscreened. All electrons are taken to have one mean free path λ, which isn't calculated. Correlations that make electrons heavier are left out."], "structure": {"cell": {"a": 3.847, "c": 8.55}, "sites": [["Hf", "1a", 0, 0, 0], ["Mo", "1d", 0.5, 0.5, 0.5], ["Al", "1b", 0, 0, 0.5], ["Al", "1c", 0.5, 0.5, 0], ["Al", "4i", 0, 0.5, 0.2546]], "relaxed_in": "r²SCAN", "starting_structure": "a calculated one, made by putting other elements into a structure from the Materials Project or the Crystallography Open Database and relaxing it with the learned potential PET-OMat"}, "values": {"plasma_frequency_eV": 2.54, "rms_fermi_velocity_1e5_m_per_s": 3.55, "resistivity_times_mean_free_path_1e-16_ohm_m2": 30.4, "lowest_plasma_frequency_eV": 2.32, "highest_plasma_frequency_eV": 2.64, "resistivity_times_mean_free_path_along_best_axis_1e-16_ohm_m2": 28.0, "resistivity_times_mean_free_path_along_worst_axis_1e-16_ohm_m2": 36.5}, "ground_state": {"method": "r²SCAN", "program": "dft", "energy_above_hull_meV_per_atom": 18, "magnetic_order": "none"}, "notes_on_the_results": {"notes": ["The plasma frequency is 2.64 eV in the ab plane and 2.32 along c, with a root mean square of 2.54. On their own k-mesh, these sums have 0.31 states per eV and atom at the Fermi level.", "The resistivity times λ is 28.0 × 10⁻¹⁶ Ω m² in the ab plane and 36.5 along c, with a harmonic mean of 30.4."]}, "run_times": {"this_property": ["r²SCAN single point with band energies, 2 runs (8 atoms, 384 k-points): 10 s (bands at 72 k-points) and 11 s (bands at 165 k-points) on 4 vCPUs (AMD EPYC).", "r²SCAN single point with band energies (8 atoms, 384 k-points, bands at 320 k-points): 7 s on 16 vCPUs (AMD EPYC).", "BoltzTraP2, band interpolation and Boltzmann transport, 2 runs (8 atoms, 5 bands): 4 s (72 irreducible k-points) and 4 s (165 irreducible k-points) on 4 vCPUs (AMD EPYC).", "Together these used 3.8 vCPU-minutes."]}}